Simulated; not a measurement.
{"formula": "Nd2HfS5", "space_group": "Pnma", "property": "electric field gradients and quadrupole couplings", "method": {"name": "r²SCAN", "program": "our DFT code", "known_error": "In our tests on 74 crystals, 83 quadrupole couplings of various elements lay typically 10% from the measured ones, and within 25% four times in five, though small ones can be far off."}, "notes": ["The gradients are for atoms at rest. Vzz is the tensor's principal value of largest size. A coupling is the size of eQVzz/h, for the isotope's tabulated quadrupole moment Q (Stone, IAEA, INDC(NDS)-0833, 2021). A site's number counts its element's sites in the structure's order.", "Spin–orbit coupling is left out, which can move the gradients at and beside Hf. In our tests it moved some heavy elements' by next to nothing, and Bi's in Bi₂Se₃ by over half.", "Any hyperfine field from the 4f moments of Nd is left out.", "The remaining notes are on the crystal's structure and ground state.", "Nd is calculated as trivalent, with its 4f electrons held in the core, so their moment and levels are left out. Its PAW file is pslibrary's, regenerated with an added f projector that was set by agreement with VASP.", "The gap in r²SCAN is typically 20 to 30% too narrow, by our tests.", "The ground state's values with spin–orbit coupling are our DFT code's without it, plus the changes that VASP finds in r²SCAN, since our DFT code can't add it with our PAW files that hold 4f electrons in the core."], "caution": "Some of these results are doubtful; see the notes after them.", "structure": {"cell": {"a": 11.616, "b": 7.995, "c": 7.384}, "sites": [["Nd", "8d", 0.1756, 0.001, 0.0371], ["Hf", "4c", 0.4929, 0.25, 0.0725], ["S", "4c", 0.2053, 0.25, 0.3244], ["S", "4c", 0.3161, 0.25, 0.8457], ["S", "4c", 0.4951, 0.25, 0.4417], ["S", "8d", 0.0839, 0.0345, 0.6658]], "relaxed_in": "r²SCAN", "starting_structure": "a calculated one from the Materials Project"}, "values": {"sites": {"Nd": {"Vzz_1e21_V_per_m2": null}, "Hf": {"Vzz_1e21_V_per_m2": -12.3, "asymmetry": 0.78, "isotope": "177Hf", "quadrupole_coupling_size_MHz": 1001, "highest_NQR_line_MHz": 200}, "S1": {"Vzz_1e21_V_per_m2": 2.03, "asymmetry": 0.66, "Vzz_axis": "along b", "isotope": "33S", "quadrupole_coupling_size_MHz": 3.41, "highest_NQR_line_MHz": 1.82}, "S2": {"Vzz_1e21_V_per_m2": 1.15, "asymmetry": 1.0, "isotope": "33S", "quadrupole_coupling_size_MHz": 1.94, "highest_NQR_line_MHz": 1.12}, "S3": {"Vzz_1e21_V_per_m2": -0.76, "asymmetry": 0.57, "Vzz_axis": "along b", "isotope": "33S", "quadrupole_coupling_size_MHz": 1.28, "highest_NQR_line_MHz": 0.676}, "S4": {"Vzz_1e21_V_per_m2": 2.42, "asymmetry": 0.66, "Vzz_axis": "at 81° to its shortest bond (to Hf)", "isotope": "33S", "quadrupole_coupling_size_MHz": 4.06, "highest_NQR_line_MHz": 2.17}}}, "ground_state": {"method": "r²SCAN", "program": "our DFT code", "energy_above_hull_meV_per_atom": 0, "magnetic_order_without_4f_moments": "none"}, "notes_on_the_results": {"notes": ["In 10²¹ V/m², Vzz comes out as +7.25 (asymmetry 0.25) at Nd. That isn't given as a value, since the 4f electrons are frozen as a round shell, which leaves out their own gradient.", "By Löwdin's projections, S1's p orbital along the axis of Vzz holds 1.56 electrons, and the two across it 1.59 each on average; S2's p orbital along the axis of Vzz holds 1.58 electrons, and the two across it 1.60 each on average; S4's p orbital along the axis of Vzz holds 1.55 electrons, and the two across it 1.59 each on average. These counts move charge from anions to cations, so they compare only between sites with like neighbours, and to about 0.03 electron. In our tests an imbalance of under 0.2 electron followed the gradient poorly.", "Where the asymmetry is near 1, Vzz's sign and axis say little."]}, "run_times": {"this_property": ["Our DFT code, r²SCAN single point with electric field gradients (32 atoms, 72 k-points): 21 s on 16 vCPUs (AMD EPYC).", "Our DFT code, r²SCAN single point (32 atoms, 72 k-points): 31 s on 16 vCPUs (AMD EPYC).", "Together these used 14 vCPU-minutes."]}}